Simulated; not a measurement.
{"material": "amorphous Sn₁₄Te₈₆", "family": "selector and phase-change alloys", "design": {"base": "Te", "second": "Sn", "second_percent": 14, "third": null, "third_percent": 0, "fourth": null, "fourth_percent": 0}, "nominal_atomic_percent": {"Sn": 14.0, "Te": 86.0}, "method": "One cell of this glass, which learned potentials quenched from the melt and DFT then relaxed. One cell's values scatter about the glass's. The melts were cooled under a load, which was chosen to bring six trial glasses near their measured densities. So fast a quench leaves more disorder than a real glass has, and the composition may really crystallise or unmix. VASP then calculated the cells in r²SCAN+rVV10 at one k-point, without spin. A cell counts as relaxed if no force is over 0.15 eV/Å. A learned potential proposes how the ions follow a strain or a field, and directions in which it slides are pinned. That can leave one cell's modulus a fifth too high. The moduli are Voigt's averages, an upper bound. Neighbours are counted within 0.4 Å of the sum of their covalent radii but not across four-membered rings, and their means are over the atoms. The mean bond length averages each kind of bond's median. The formation energy is from the elements' crystals and molecules, whose runs had their own cutoff and k-meshes, with no correction. The electrons' responses are plain r²SCAN's. The spectrum is of independent electrons on a finer mesh, with the empty bands raised by HSE06's shift. Tauc's line is fitted where α is 100,000 to 400,000 per cm. The index is at 1550 nm, from that spectrum alone. The index leaves out the defects' absorption, below the Tauc gap or under 0.25 eV in r²SCAN. A nearly gapless cell's index can be a fifth from the others'.", "check_against_measurements": {"summary": "Against measurements on chalcogenide films and glasses, this method's mean error, and its root-mean-square error in a change, were: density 3% low and 4% (32 cases, and 1 with no value); Young's modulus 14% low and 20% (32 cases); index 7% high and 11% (18 cases); dielectric constant κ 4% high and 24% (8 cases, and 2 with no value); Tauc gap 22% low and 29% (27 cases). Over amorphous materials of all sorts, they were 1% high and 2% for 50 bond lengths, and 1% high and 13% for 53 coordination numbers. Between like materials the Tauc gap did no better than predicting no change. There were too few cases to judge dielectric constant κ. No formation energy or thermal conductivity was compared.", "properties": {"density": {"bar": "met", "least_change_taken_as_resolved": "10%"}, "Young's modulus": {"bar": "missed, with an error in a change of 20%, against a bar of 13% and 44% for predicting no change", "least_change_taken_as_resolved": "22%"}, "refractive index": {"bar": "missed, with an error in a change of 11%, against a bar of 3.5% and 22% for predicting no change", "least_change_taken_as_resolved": "13%"}, "mean bond length": {"bar": "missed, with an error in a change of 2.7% among films, against a bar of 2% and 22% for predicting no change", "least_change_taken_as_resolved": "4%"}, "mean coordination number": {"bar": "missed, with an error in a change of 13% (15% among films), against a bar of 10% and 69% for predicting no change", "least_change_taken_as_resolved": "17%"}}, "failed": {"Tauc gap, between like materials": "an error in a change of 29%, against a bar of 9% and 24% for predicting no change"}}, "atoms_in_the_cell": {"Sn": 14, "Te": 86}, "density_g_per_cm3": 5.841, "youngs_modulus_gpa": 20.239, "mean_coordination": 2.52, "mean_bond_length_angstrom": 2.912, "formation_energy_ev_per_atom": 0.042, "bulk_modulus_gpa": 18.551, "shear_modulus_gpa": 7.677, "failures": [], "structure_from_the_learned_potential": {"cubic_cell_side_angstrom": 15.059, "positions_angstrom": {"Sn": [[2.114, 9.701, 5.227], [12.647, 0.287, 0.447], [3.493, 14.101, 4.152], [14.419, 10.22, 11.226], [6.229, 7.753, 5.88], [9.747, 2.709, 3.929], [6.351, 12.07, 2.363], [1.296, 4.223, 6.375], [10.725, 1.495, 8.408], [7.002, 0.058, 6.71], [9.632, 0.569, 14.689], [10.49, 13.051, 5.8], [5.568, 3.752, 9.623], [11.133, 8.486, 4.224]], "Te": [[0.883, 13.123, 14.266], [14.689, 4.188, 9.229], [4.53, 3.499, 0.281], [1.3, 13.241, 11.403], [0.406, 1.027, 0.566], [13.995, 4.118, 13.018], [3.909, 5.964, 3.081], [12.922, 12.79, 11.447], [12.533, 13.285, 2.596], [8.268, 10.296, 6.402], [6.135, 6.054, 12.624], [0.819, 1.121, 6.664], [2.639, 4.068, 10.241], [4.738, 11.862, 9.717], [4.081, 13.066, 12.221], [8.884, 14.934, 4.207], [6.866, 0.214, 13.68], [5.908, 6.905, 8.746], [2.19, 3.399, 3.303], [8.398, 6.797, 0.921], [6.703, 12.146, 13.607], [5.267, 2.0, 4.216], [3.881, 0.221, 0.614], [12.168, 10.811, 7.905], [12.701, 12.575, 14.251], [11.928, 8.85, 12.225], [13.858, 1.211, 12.444], [2.103, 1.405, 10.891], [7.918, 9.459, 10.285], [10.185, 8.479, 7.322], [8.96, 6.097, 9.95], [1.174, 12.57, 5.117], [2.618, 5.984, 12.678], [14.774, 1.046, 9.44], [10.295, 10.899, 10.809], [4.612, 10.172, 6.86], [0.591, 10.288, 13.988], [8.729, 10.069, 3.618], [14.448, 8.53, 4.331], [6.252, 4.621, 3.713], [3.304, 8.09, 8.645], [12.146, 4.475, 8.013], [12.137, 6.576, 0.772], [3.5, 0.594, 7.349], [14.018, 7.04, 13.847], [12.872, 10.817, 5.135], [5.795, 12.488, 5.331], [2.797, 9.316, 2.407], [9.208, 9.426, 0.417], [10.147, 3.426, 12.678], [9.804, 12.367, 13.96], [0.127, 12.309, 2.517], [3.329, 9.797, 13.223], [8.66, 3.333, 10.128], [8.873, 6.31, 13.215], [12.5, 2.095, 3.904], [6.632, 9.44, 12.795], [5.564, 9.244, 2.793], [9.211, 5.794, 6.694], [13.515, 4.616, 4.646], [9.154, 13.814, 8.258], [7.959, 15.013, 11.11], [14.901, 6.931, 10.009], [14.458, 7.492, 7.138], [11.886, 9.381, 1.378], [11.96, 3.559, 0.015], [9.605, 5.742, 3.891], [9.111, 3.045, 1.191], [6.004, 3.293, 13.01], [0.813, 9.828, 7.86], [0.017, 4.946, 2.365], [9.431, 13.45, 1.572], [3.253, 6.815, 5.782], [5.655, 0.685, 9.667], [3.524, 12.626, 1.587], [2.379, 12.706, 8.517], [13.658, 13.199, 8.312], [1.889, 3.848, 14.296], [11.868, 6.63, 10.113], [8.644, 2.745, 6.605], [0.804, 0.845, 3.34], [4.26, 3.321, 6.881], [6.276, 0.479, 2.007], [11.133, 0.844, 11.728], [12.671, 0.006, 6.377], [3.517, 7.625, 14.892]]}}, "structure_relaxed_by_dft": {"cubic_cell_side_angstrom": 15.315, "positions_angstrom": {"Sn": [[2.007, 9.877, 5.342], [12.934, 0.334, 0.291], [3.353, 14.273, 4.38], [14.425, 10.299, 11.222], [6.101, 7.979, 5.419], [9.804, 2.46, 4.258], [6.348, 12.246, 2.606], [2.123, 4.981, 7.841], [11.132, 1.302, 8.587], [7.262, 0.085, 6.911], [9.835, 0.84, 15.062], [10.666, 13.066, 6.022], [5.534, 3.548, 10.117], [11.291, 8.595, 4.179]], "Te": [[0.502, 13.216, 14.794], [14.766, 4.049, 9.62], [4.51, 3.532, 0.357], [1.55, 13.31, 11.099], [0.479, 0.829, 0.611], [14.164, 4.136, 13.346], [3.776, 5.903, 2.718], [13.183, 12.983, 11.473], [12.659, 13.454, 2.48], [8.461, 10.583, 6.233], [5.842, 6.213, 12.931], [1.437, 2.065, 6.614], [2.557, 3.876, 10.554], [5.217, 11.641, 9.914], [4.409, 13.045, 12.296], [9.043, 14.93, 4.328], [7.153, 0.439, 14.013], [5.931, 6.582, 8.276], [2.218, 3.243, 3.324], [8.431, 7.447, 0.788], [6.692, 12.284, 13.936], [5.955, 2.682, 4.125], [4.059, 0.309, 0.779], [12.335, 10.892, 8.036], [12.844, 12.836, 14.316], [11.954, 8.921, 12.264], [13.895, 1.22, 12.765], [2.042, 0.863, 10.82], [7.992, 10.031, 10.511], [10.219, 8.592, 7.278], [8.976, 6.293, 10.103], [1.005, 12.748, 5.357], [2.649, 6.019, 13.029], [0.063, 0.906, 8.858], [10.594, 11.278, 10.901], [4.64, 10.269, 6.916], [0.338, 10.41, 14.005], [8.984, 10.365, 3.473], [14.679, 8.587, 4.533], [6.657, 5.363, 3.267], [3.44, 7.99, 8.613], [12.286, 4.313, 8.221], [12.472, 6.88, 0.895], [4.012, 0.976, 6.76], [13.981, 7.108, 13.886], [13.018, 10.835, 5.161], [5.726, 12.673, 5.487], [2.7, 9.863, 2.421], [9.658, 9.865, 0.188], [10.266, 3.9, 13.224], [9.895, 12.842, 13.955], [0.096, 12.605, 2.649], [2.973, 9.824, 13.382], [8.689, 3.584, 10.679], [8.708, 6.649, 13.402], [12.612, 2.031, 4.202], [7.147, 9.691, 13.132], [5.421, 9.423, 2.67], [9.344, 5.913, 6.899], [13.808, 4.414, 5.121], [9.286, 13.933, 8.422], [7.997, 15.292, 11.379], [14.982, 6.804, 10.213], [14.614, 7.486, 7.291], [12.287, 9.643, 1.462], [12.305, 3.712, 0.145], [9.67, 5.432, 4.09], [9.37, 3.077, 1.451], [6.133, 3.489, 13.42], [0.895, 9.703, 8.159], [0.001, 4.862, 2.803], [9.644, 13.776, 1.352], [3.26, 7.033, 5.266], [5.803, 0.582, 9.738], [3.559, 12.938, 1.643], [2.7, 12.303, 8.761], [13.938, 13.163, 8.355], [1.9, 3.785, 14.54], [11.877, 6.651, 10.277], [8.957, 2.607, 7.034], [0.749, 0.743, 3.388], [5.074, 4.078, 7.212], [6.347, 0.502, 2.364], [11.201, 1.27, 12.224], [12.922, 15.246, 6.492], [3.147, 7.775, 15.237]]}}, "run_times": ["melt and quench on a learned NEP in LAMMPS, and an anneal on PET-MAD-S 1.6, 6 runs (100 atoms): 621 to 657 s each on 4 vCPUs (Intel Xeon).", "r²SCAN+rVV10 relaxation in VASP, 6 runs (100 atoms): 1,259 to 2,860 s each on 16 vCPUs (AMD EPYC, Intel Xeon).", "a step, with no result, 4 runs: 121 to 174 s each on 16 vCPUs (AMD EPYC, Intel Xeon).", "r²SCAN+rVV10 elastic constants in VASP, 6 runs (100 atoms): 1,539 to 2,951 s each on 16 vCPUs (AMD EPYC, Intel Xeon).", "HSE06 levels in VASP, 4 runs (100 atoms): 274 to 331 s each on 16 vCPUs (AMD EPYC, Intel Xeon).", "r²SCAN optical spectrum in VASP, 4 runs (100 atoms): 547 to 755 s each on 16 vCPUs (AMD EPYC, Intel Xeon)."]}